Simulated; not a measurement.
{"formula": "ScTi3Sb2", "space_group": "I4mm", "property": "magnetic ordering temperature, exchange couplings and magnons", "method": {"name": "r²SCAN linear response, with a classical Monte Carlo", "program": "The DFT code and UppASD 6.0.2"}, "notes": ["The spins are turned slightly, with all the electrons free to relax, and the energy is mapped on E = −Σ J e·e over pairs of unit vectors, so a positive J favours parallel spins.", "The model leaves out anisotropy, which can hold a collinear order against a small gain.", "The Curie–Weiss temperature is much rougher than an ordering temperature, and can have the wrong sign where couplings compete.", "A coupling's neighbours are the number of such pairs that an atom of its first site has, on average.", "An element's sites are numbered as they come in the structure.", "The values leave out spin–orbit coupling.", "The remaining notes are on the crystal's structure and ground state.", "r²SCAN can give a metal moments that are too large, or that the real one lacks, and can choose the wrong order."], "caution": "Some of these results are doubtful; see the notes after them.", "values": {"curie_temperature_K": null, "mean_field_temperature_K": null, "curie_weiss_temperature_K": 26, "model_keeps_the_order": false, "magnon_bandwidth_meV": null, "mean_spins_with_what_they_induce_μB": {"Ti1": 0.58, "Ti2": 0.88}, "chief_couplings": [{"pair": "Ti2–Ti2", "distance_Å": 2.83, "neighbours": 4, "spins": "parallel", "J_meV": 14.1}, {"pair": "Ti2–Ti2", "distance_Å": 4.01, "neighbours": 2, "spins": "parallel", "J_meV": -8.2}, {"pair": "Ti2–Ti2", "distance_Å": 4.01, "neighbours": 2, "spins": "parallel", "J_meV": -0.9}, {"pair": "Ti2–Ti2", "distance_Å": 5.67, "neighbours": 4, "spins": "parallel", "J_meV": -6.2}, {"pair": "Ti2–Ti2", "distance_Å": 6.34, "neighbours": 8, "spins": "parallel", "J_meV": 1.6}, {"pair": "Ti2–Ti2", "distance_Å": 11.34, "neighbours": 4, "spins": "parallel", "J_meV": 1.7}, {"pair": "Ti2–Ti2", "distance_Å": 11.34, "neighbours": 8, "spins": "parallel", "J_meV": -0.2}, {"pair": "Ti1–Ti2", "distance_Å": 3.17, "neighbours": 4, "spins": "opposed", "J_meV": -5.8}, {"pair": "Ti1–Ti1", "distance_Å": 4.01, "neighbours": 4, "spins": "parallel", "J_meV": -2.8}]}, "structure": {"cell": {"a": 4.008, "c": 14.993}, "sites": [["Sc", "2a", 0, 0, 0], ["Ti", "2a", 0, 0, 0.3398], ["Ti", "4b", 0, 0.5, 0.1758], ["Sb", "2a", 0, 0, 0.5351], ["Sb", "2a", 0, 0, 0.8108]], "relaxed_in": "r²SCAN", "starting_structure": "a calculated one from the Open Quantum Materials Database"}, "ground_state": {"method": "r²SCAN", "program": "dft", "energy_above_hull_meV_per_atom": 16, "magnetic_order": "ferrimagnetic", "kind_of_order_is_decided_in_this_method": false}, "notes_on_the_results": {"notes": ["In this calculation it is a metal.", "All of one atom's couplings add up to: Ti1 +20.9, Ti2 +29.8 meV. In such a sum each counts as positive where it favours this order. The model fades them out between 12 and 24 Å, and each sum is of the faded ones, though the chief couplings are given whole. Couplings that aren't listed change these sums markedly. In the model, parallel spins lie 13 meV per spin above this order, with the structure held.", "Cooled in UppASD, the model ends in a spiral or canted state, 7.8 meV per spin below this order. That gain is 36.7% of the cooled state's energy. In that state the Ti2–Ti2 pairs at 2.83 Å that are parallel in this order have a mean cosine of +0.02, and the Ti2–Ti2 pairs at 5.67 Å that are parallel in this order have a mean cosine of −0.98.", "In a classical Monte Carlo (UppASD) the cooled state orders at 119 K, against 210 K in mean field. Since that state isn't the collinear order that was calculated, neither of its temperatures is given as a value. Couplings from small turns may not hold so far from the calculated order, so they suggest only that turning some spins would lower it. Moments this small change their size as they turn, which the model leaves out, so the temperatures may be wrong by a factor of two or more. In a ferrimagnet the Curie–Weiss temperature describes only the susceptibility far above the transition, and says little about the transition itself.", "The response is on a k-mesh of 864 points, with a smearing of 0.1 eV.", "A metal's distant couplings converge slowly. In our test on 142 metals of up to 16 atoms, by the force theorem, a k-mesh 1.5 times as fine, with the couplings faded out by 36 Å, changed the mean-field temperature by a median 1%. It changed those stiffnesses and magnon speeds that we would give as values by a median 3%, and one in ten by over 14%, and it reversed the order's stability against small turns in 9 of the metals.", "The remaining notes are on the crystal's structure and ground state.", "The magnetic order is undecided, since the lowest states are too close to rank with confidence."]}, "run_times": {"this_property": ["r²SCAN single point (6 atoms, 147 k-points, spin-polarised, light settings): 14 s on 4 vCPUs (AMD EPYC).", "r²SCAN single point with exchange couplings (6 atoms, 864 k-points, spin-polarised): 23 min on 8 vCPUs (Intel Xeon).", "UppASD, classical Heisenberg Monte Carlo temperature scan with the model's ground state (3 spins and 2,133 couplings per cell, supercells of some thousands of spins): 5.0 min on 4 vCPUs (AMD EPYC).", "Together these used 3.4 vCPU-hours."]}}